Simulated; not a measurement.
{"formula": "CaSnS3", "space_group": "R-3", "property": "refractive index and optical absorption", "method": {"name": "r²SCAN by independent particles, moved to HSE06's gap, without excitons, local fields, phonons or spin–orbit coupling", "program": "dft", "known_error": "In our tests on 54 crystals with direct gaps over 1.2 eV, it missed the refractive index measured below the gap by 3% on average, while Abbe numbers were about a quarter too high, and absorption near the edge was often only half the measured."}, "notes": ["The onsets share the error of HSE06's gap. In our tests on 150 semiconductors to which it gave 1 to 4 eV, HSE06 missed the measured gap by 0.3 eV on average, and was up to about 1 eV too narrow in ionic ones.", "Coordinates of k are in the reciprocal axes of the conventional cell.", "The remaining notes are on the crystal's structure and ground state.", "The gap in r²SCAN is typically 20 to 30% too narrow, by our tests."], "structure": {"cell": {"a": 6.68, "c": 18.642}, "sites": [["Ca", "6c", 0, 0, 0.1431], ["Sn", "6c", 0, 0, 0.3421], ["S", "18f", 0.0166, 0.3812, 0.9214]], "relaxed_in": "r²SCAN", "starting_structure": "a calculated one from the Open Quantum Materials Database"}, "values": {"refractive_index_at_long_wavelengths": 2.45, "electronic_permittivity": 5.99, "refractive_index_at_589_nm": 2.63, "refractive_index_at_589_nm_by_polarisation": {"across c": 2.66, "along c": 2.58}, "birefringence_at_long_wavelengths": 0.059, "birefringence_at_589_nm": 0.077, "abbe_number": 8.8, "onset_of_direct_absorption_at_1_per_μm_eV": 2.95, "onset_above_band_gap_eV": 0.29, "onset_of_direct_absorption_at_10_per_μm_eV": 3.1, "direct_absorption_at_589_nm_per_μm": 0, "efficiency_of_an_ideal_solar_cell_0.5_μm_thick_by_direct_absorption_percent": 5.1}, "ground_state": {"method": "r²SCAN", "program": "dft", "energy_above_hull_meV_per_atom": 66, "magnetic_order": "none"}, "notes_on_the_results": {"notes": ["Every transition is moved up by 0.60 eV, which makes the least direct gap 2.84 eV, as in HSE06. The band gap in HSE06 is 2.66 eV, and without phonons nothing is absorbed between the two.", "The transition across r²SCAN's least direct gap, at the zone-boundary point k = (0, 0, 1.5), is weak: its Kane energy 2|p|²/m is 0.29 eV, as a mean over polarisations (0.43 across c and 0.00 along c). That is summed over the 2 transitions within about 0.03 eV of the lowest. The first transition at that point whose mean Kane energy is 1 eV or more lies 1.10 eV higher.", "The polarisations' onsets lie close together: their spread, from where one reaches 1 per μm to where all do, is 0.04 eV.", "Up to 10 eV, the mean ε₂, smoothed by 0.1 eV, has peaks of 5.5 at 3.8 eV and 12 at 5.9 eV.", "Sunlight (AM1.5G) offers 4.4 mA/cm² above the band gap of 2.66 eV, of which a film 500 nm thick on a mirror, with no reflection at its front, absorbs 2.4 by direct transitions. With only the radiative loss of a perfect absorber with that gap, a film's efficiency would be 5.1%."]}, "run_times": {"this_property": ["HSE06 single point with band energies (10 atoms, 50 k-points, bands at 5 k-points): 17 s on 16 vCPUs (AMD EPYC).", "r²SCAN single point with independent-particle optics (10 atoms, 81 k-points, 97 bands, k·p interpolation between the k-points): 54 s on 4 vCPUs (AMD EPYC).", "r²SCAN single point with independent-particle optics (10 atoms, 81 k-points, 1 k-point for the optics, 28 empty bands): 11 s on 4 vCPUs (AMD EPYC).", "Together these used 8.9 vCPU-minutes."]}}